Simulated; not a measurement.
{"formula": "Ca3AlN3", "space_group": "P2_1/c", "property": "spin–orbit splittings at the band edges", "method": {"name": "r²SCAN with spin–orbit coupling", "program": "dft", "known_error": "In our tests on 11 semiconductors with no atom heavier than tellurium, r²SCAN's split-off energies were typically 5% under the measured ones (in Carrier and Wei, arXiv:cond-mat/0403409), while its gaps are usually too narrow, and its spin splittings have had only one test against measurement (Sakano et al., arXiv:1205.3005)."}, "notes": ["The bands, and so the gap, were made self-consistent with spin–orbit coupling, with no atom moved.", "The crystal has an inversion, which with time reversal keeps every level twofold, so no band's spins are split.", "Coordinates of k are in the reciprocal axes of the conventional cell.", "The remaining notes are on the crystal's structure and ground state.", "The gap in r²SCAN is typically 20 to 30% too narrow, by our tests."], "values": {"r²SCAN_gap_without_the_coupling_eV": 3.1, "r²SCAN_gap_with_the_coupling_eV": 3.1, "valence_top_at": "near k = (0.43, 0, 0.39)", "conduction_bottom_at": "Γ", "valence_spin_splitting_meV": 0, "valence_spin_splitting_coefficient_α_eV_Å": 0, "conduction_spin_splitting_meV": 0, "conduction_spin_splitting_coefficient_α_eV_Å": 0}, "structure": {"cell": {"a": 6.854, "b": 6.099, "c": 9.761, "beta": 93.83}, "sites": [["Ca", "4e", 0.076, 0.1419, 0.1494], ["Ca", "4e", 0.3529, 0.7175, 0.8047], ["Ca", "4e", 0.3729, 0.2069, 0.9238], ["Al", "4e", 0.1602, 0.5904, 0.0601], ["N", "4e", 0.1033, 0.0388, 0.3823], ["N", "4e", 0.2584, 0.6242, 0.5288], ["N", "4e", 0.3397, 0.0685, 0.6762]], "relaxed_in": "r²SCAN", "starting_structure": "a calculated one from the Materials Project"}, "ground_state": {"method": "r²SCAN", "program": "dft", "energy_above_hull_meV_per_atom": 0, "magnetic_order": "none"}, "notes_on_the_results": {"notes": ["Without the coupling, neither edge is a threefold level that lies clear of the other bands, so no split-off energy is given."]}, "run_times": {"this_property": ["r²SCAN+SOC single point with band energies (28 atoms, 24 k-points, with a search for the band edges): 12 min on 16 vCPUs (AMD EPYC)."]}}